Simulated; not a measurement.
{"formula": "La3Pt4Ga2", "space_group": "C2/m", "property": "optical response and colour of a metal", "method": {"name": "r²SCAN", "program": "dft", "known_error": "In our tests on 21 metals, its reflectance near 633 nm missed the measured one by 4 percentage points in the median, but by 19 to 28 in copper, TiN and AuAl₂, and in an earlier test by 38 in VN."}, "notes": ["The spectrum is that of independent particles, without local fields or spin–orbit coupling. The free electrons' damping isn't calculated, but taken as 0.1 eV. The transitions between bands are smeared by 0.1 eV, and their lifetimes, which would smooth peaks and dips, are left out.", "A reflectance is a flat surface's at normal incidence, and the colour is that of its mirror reflection in daylight. They and ε are means over polarisations. The film is free-standing and has that mean ε, and the sunlight is AM1.5G. The sphere is far smaller than the wavelength, and a value for a range is a mean over photon energy.", "r²SCAN misplaces the f levels of La, so the transitions from or to them are unreliable.", "The lowest plasmon is taken as the first energy at which ε₁ rises through zero with an ε₂ under 2, or under 5 if that zero is sharp. The strongest peak of energy loss can lie far higher. Over 8 eV ε₁ often grazes zero, so the plasmon can be many eV wide, and another zero could have counted. Its energy hasn't been tested against measurement."], "values": {"unscreened_plasma_energy_of_free_electrons_eV": 3.47, "least_unscreened_plasma_energy_over_polarisations_eV": 2.61, "polarisation_of_plasmon_and_onset": "in the direction in which the crystal conducts best", "lowest_plasmon_eV": 12.29, "interband_onset_eV": null, "reflectance_percent": {"450 nm": 43, "550 nm": 47, "633 nm": 53, "650 nm": 55}, "permittivity_at_633_nm": {"ε1": -3.6, "ε2": 14}, "interband_ε2": {"0.5 eV": 69, "0.75 eV": 52, "1 eV": 36, "1.25 eV": 27, "1.5 eV": 20, "2 eV": 14, "3 eV": 10, "5 eV": 9.3}, "plasmonic_quality_−ε1/ε2_at_633_nm": 0.25, "colour_CIELAB": {"L*": 75, "a*": 3, "b*": 5, "C*": 6}, "sunlight_absorbed_by_an_opaque_piece_percent": 43, "daylight_through_a_10_nm_film_percent": 34, "width_of_hyperbolic_range_eV": 0.0, "absorption_of_a_small_sphere_in_water_um2_per_um3": {"400 to 700 nm": 19, "700 to 1350 nm": 6.0}, "mean_interband_ε2_from_800_to_2500_nm": 39}, "structure": {"cell": {"a": 10.575, "b": 4.37, "c": 8.799, "beta": 99.23}, "sites": [["La", "2a", 0, 0, 0], ["La", "4i", 0.3833, 0, 0.6182], ["Pt", "4i", 0.0899, 0, 0.6382], ["Pt", "4i", 0.283, 0, 0.9117], ["Ga", "4i", 0.3139, 0, 0.2126]], "relaxed_in": "r²SCAN", "starting_structure": "a calculated one from the Alexandria database"}, "ground_state": {"method": "r²SCAN", "program": "dft", "energy_above_hull_meV_per_atom": 64, "magnetic_order": "none"}, "notes_on_the_results": {"notes": ["The free electrons' plasma energy is 3.47 eV (4.3 along b, 3.3 perpendicular to the ab plane and 2.6 along a). The plasmon is given for light polarised in the direction in which the crystal conducts best. That polarisation's ε₁ first rises through zero at 3.13 eV, but with an ε₂ of 9.8 that is too damped to count as a plasmon. The lowest zero that is sharp, or has little loss, is the plasmon at 12.29 eV.", "For light polarised in the direction in which the crystal conducts best, the ε₂ of the transitions between bands is already over 1 at 0.3 eV, the lowest energy that is looked at, so no onset is given. A clear window, in which it stays under 1 just above the plasmon, is looked for only where the plasmon lies under 5 eV.", "At 633 nm, by axis, ε is −6.4 + 14i along b, −4.2 + 18i at 36° from c and −0.26 + 11i at 27° from a. Depending on the polarisation, the reflectance runs from 44 to 59%, a contrast of 15 points.", "The absorption of a small sphere of it in water has no strong, clear peak between 0.5 and 5 eV, but rises to 53 μm² per μm³ by 5 eV. The sphere's plasmon needs ε₁ near −3.5 and a small ε₂.", "From 1.99 eV to 5.03 eV, ε₁ is negative for one polarisation and positive for another, and that is the widest of several such stretches. But to count as hyperbolic it has to be larger in size than ε₂ in both, and no such range is 0.05 eV wide. Within that stretch it comes nearest at 2.25 eV, where ε is −3.5 + 11i along b and 2.9 + 9.0i at 19° from a.", "The remaining notes are on the crystal's structure and ground state.", "Another structure of this formula, one from Alexandria in space group C2/m too but with its atoms arranged differently, lies 47 meV per atom below the crystal."]}, "run_times": {"this_property": ["r²SCAN single point with independent-particle optics (9 atoms, 300 k-points, 180 bands, k·p interpolation between the k-points): 4.8 min on 4 vCPUs (Intel Xeon)."]}}